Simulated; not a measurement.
{"material": "amorphous Al₆₆B₂₃Si₁₁ oxide", "family": "silicate glasses and oxynitrides", "design": {"base": "Al", "second": "Si", "second_percent": 11, "third": "B", "third_percent": 23, "fourth": null, "fourth_percent": 0, "nitrogen": 0}, "nominal_atomic_percent": {"Al": 25.83, "B": 9.0, "O": 60.86, "Si": 4.31}, "method": "One cell of this glass, which learned potentials quenched from the melt and DFT then relaxed. One cell's values scatter about the glass's. Springs kept the hot anions from pairing. So fast a quench leaves more disorder than a real glass has, and the composition may really crystallise or unmix. VASP then calculated the cells in r²SCAN+rVV10 at one k-point, without spin. A cell counts as relaxed if no force is over 0.15 eV/Å. A learned potential proposes how the ions follow a strain or a field, and directions in which it slides are pinned. That can leave one cell's modulus a fifth too high. The moduli are Voigt's averages, an upper bound. Neighbours are counted within 1.32 times the cation's usual distance to its three nearest anions, and their means are over the cations. The mean bond length averages each kind of bond's median. The formation energy is from the elements' crystals and molecules, whose runs had their own cutoff and k-meshes, with no correction. The electrons' responses are plain r²SCAN's. The spectrum is of independent electrons on a finer mesh, with the empty bands raised by HSE06's shift. Tauc's line is fitted where α is 30,000 to 200,000 per cm, and no gap is given where it ends well below the cells' lowest transitions. The index is at 633 nm, from ε∞ in a finite field, with that spectrum's dispersion.", "check_against_measurements": {"summary": "Against measurements on dense films and bulk glasses of oxides and oxynitrides, this method's mean error, and its root-mean-square error in a change, were: density 1% low and 5% (45 cases); Young's modulus 18% low and 21% (29 cases); index 1% high and 3% (34 cases); dielectric constant κ 3% low and 37% (76 cases); Tauc gap 13% low and 23% (31 cases, and 1 with no value). Over amorphous materials of all sorts, they were 1% high and 2% for 50 bond lengths, and 1% high and 13% for 53 coordination numbers. No formation energy or thermal conductivity was compared.", "properties": {"density": {"bar": "met", "least_change_taken_as_resolved": "12%"}, "Young's modulus": {"bar": "missed, with an error in a change of 21% (23% among films), against a bar of 11% and 64% for predicting no change", "least_change_taken_as_resolved": "26%"}, "refractive index": {"bar": "missed, with an error in a change of 4.1% among films, against a bar of 3.5% and 19% for predicting no change", "least_change_taken_as_resolved": "7%"}, "dielectric constant κ": {"bar": "missed, with an error in a change of 37% (45% among films), against a bar of 15% and 90% for predicting no change", "least_change_taken_as_resolved": "57%"}, "Tauc gap": {"bar": "missed, with an error in a change of 23%, against a bar of 9% and 39% for predicting no change", "least_change_taken_as_resolved": "26%"}, "mean bond length": {"bar": "missed, with an error in a change of 2.7% among films, against a bar of 2% and 22% for predicting no change", "least_change_taken_as_resolved": "4%"}, "mean coordination number": {"bar": "missed, with an error in a change of 13% (15% among films), against a bar of 10% and 69% for predicting no change", "least_change_taken_as_resolved": "17%"}}}, "atoms_in_the_cell": {"Al": 25, "B": 9, "O": 59, "Si": 4}, "density_g_per_cm3": 2.816, "youngs_modulus_gpa": 118.011, "mean_coordination": 4.105, "mean_bond_length_angstrom": 1.717, "formation_energy_ev_per_atom": -3.022, "static_dielectric_constant": 6.541, "refractive_index": 1.618, "tauc_gap_ev": 6.103, "bulk_modulus_gpa": 82.472, "shear_modulus_gpa": 46.773, "electronic_dielectric_constant": 2.584, "hse06_gap_between_levels_at_gamma_ev": 5.619, "failures": [], "structure_from_the_learned_potential": {"cubic_cell_side_angstrom": 10.262, "positions_angstrom": {"Al": [[5.996, 7.852, 0.945], [7.935, 8.969, 3.75], [8.664, 5.787, 0.734], [1.896, 1.601, 1.446], [10.233, 7.612, 5.756], [5.384, 3.514, 5.492], [10.001, 3.306, 1.346], [2.245, 5.155, 8.573], [0.772, 6.181, 2.974], [8.328, 2.724, 4.156], [4.014, 5.529, 3.444], [0.068, 2.772, 6.491], [9.391, 5.598, 8.003], [0.094, 0.271, 4.696], [6.229, 0.764, 4.782], [2.758, 4.214, 1.484], [6.21, 4.386, 8.186], [1.994, 0.305, 7.454], [10.041, 1.0, 9.162], [4.93, 1.435, 7.688], [3.416, 7.134, 10.005], [2.844, 1.479, 5.14], [8.214, 8.065, 8.466], [5.636, 5.154, 0.841], [4.991, 2.366, 0.292]], "B": [[2.723, 3.593, 6.075], [7.932, 9.757, 10.083], [1.258, 9.092, 10.052], [8.495, 3.428, 9.218], [9.452, 5.014, 5.068], [3.906, 0.681, 3.183], [3.731, 9.753, 1.135], [5.829, 7.511, 3.512], [6.624, 9.488, 6.541]], "O": [[8.619, 4.413, 4.231], [1.622, 7.536, 6.213], [1.116, 9.969, 8.945], [4.502, 0.681, 4.438], [6.862, 8.546, 7.421], [8.751, 3.973, 0.203], [7.163, 8.633, 10.125], [2.7, 1.297, 3.227], [5.031, 5.144, 4.9], [4.314, 8.646, 0.602], [9.658, 4.488, 6.344], [5.108, 6.58, 10.257], [8.753, 9.793, 8.975], [9.446, 1.805, 5.188], [1.571, 3.02, 5.6], [3.17, 6.678, 8.222], [9.45, 9.031, 5.012], [5.116, 1.189, 9.341], [8.694, 2.199, 8.814], [0.274, 0.158, 2.965], [6.465, 8.388, 2.692], [10.134, 6.16, 4.635], [4.503, 0.094, 2.135], [2.946, 4.336, 7.144], [5.648, 3.947, 9.811], [8.755, 6.628, 9.443], [4.533, 4.561, 2.077], [0.567, 4.885, 8.598], [9.219, 7.175, 7.133], [6.169, 2.22, 1.597], [3.186, 9.234, 7.52], [1.179, 7.858, 2.8], [3.319, 2.613, 0.788], [4.276, 7.409, 5.988], [0.606, 1.612, 7.662], [6.134, 5.771, 7.123], [6.622, 2.532, 4.715], [6.519, 7.089, 4.653], [7.975, 4.388, 8.324], [6.043, 0.497, 6.67], [4.619, 7.104, 3.126], [1.583, 0.266, 5.598], [3.332, 1.438, 6.962], [8.673, 2.487, 2.408], [0.36, 1.822, 0.403], [2.347, 5.373, 3.022], [3.714, 3.135, 5.142], [2.511, 10.246, 0.858], [0.166, 9.236, 0.652], [7.052, 6.051, 1.377], [2.775, 5.297, 0.035], [1.329, 3.254, 2.074], [7.98, 0.473, 0.743], [7.417, 0.545, 3.334], [9.994, 5.345, 1.804], [1.888, 7.917, 10.053], [5.595, 3.088, 7.179], [8.933, 8.315, 2.499], [6.911, 9.425, 5.177]], "Si": [[0.136, 8.952, 2.235], [5.54, 6.454, 5.823], [7.489, 1.417, 1.92], [3.009, 7.762, 6.986]]}}, "structure_relaxed_by_dft": {"cubic_cell_side_angstrom": 10.254, "positions_angstrom": {"Al": [[5.989, 7.838, 0.943], [7.925, 8.961, 3.748], [8.667, 5.787, 0.746], [1.9, 1.607, 1.442], [10.227, 7.608, 5.755], [5.384, 3.52, 5.498], [9.993, 3.301, 1.353], [2.247, 5.154, 8.563], [0.776, 6.182, 2.977], [8.317, 2.724, 4.153], [4.01, 5.518, 3.448], [0.068, 2.779, 6.48], [9.383, 5.59, 7.998], [0.095, 0.277, 4.686], [6.226, 0.763, 4.788], [2.751, 4.217, 1.484], [6.206, 4.378, 8.183], [1.985, 0.312, 7.441], [10.027, 1.005, 9.149], [4.917, 1.427, 7.698], [3.416, 7.126, 9.997], [2.842, 1.487, 5.132], [8.203, 8.05, 8.466], [5.643, 5.142, 0.849], [4.987, 2.363, 0.297]], "B": [[2.722, 3.6, 6.064], [7.919, 9.753, 10.066], [1.214, 9.051, 10.004], [8.485, 3.422, 9.222], [9.437, 5.018, 5.058], [3.91, 0.678, 3.18], [3.729, 9.747, 1.128], [5.827, 7.505, 3.504], [6.615, 9.475, 6.548]], "O": [[8.599, 4.416, 4.225], [1.625, 7.537, 6.212], [1.091, 9.946, 8.916], [4.498, 0.675, 4.441], [6.847, 8.522, 7.423], [8.75, 3.977, 0.213], [7.159, 8.62, 10.118], [2.703, 1.303, 3.219], [5.025, 5.148, 4.904], [4.308, 8.634, 0.59], [9.647, 4.489, 6.335], [5.105, 6.562, 10.252], [8.74, 9.789, 8.953], [9.443, 1.807, 5.178], [1.568, 3.02, 5.586], [3.176, 6.678, 8.214], [9.449, 9.028, 5.008], [5.111, 1.171, 9.351], [8.669, 2.187, 8.826], [0.275, 0.163, 2.954], [6.463, 8.387, 2.684], [10.134, 6.162, 4.629], [4.514, 0.086, 2.134], [2.945, 4.343, 7.135], [5.65, 3.938, 9.809], [8.757, 6.619, 9.441], [4.528, 4.557, 2.076], [0.569, 4.867, 8.583], [9.205, 7.165, 7.126], [6.166, 2.231, 1.599], [3.186, 9.242, 7.525], [1.192, 7.855, 2.789], [3.318, 2.62, 0.787], [4.285, 7.424, 5.985], [0.601, 1.62, 7.655], [6.141, 5.761, 7.12], [6.621, 2.53, 4.725], [6.526, 7.085, 4.65], [7.971, 4.38, 8.317], [6.027, 0.492, 6.677], [4.618, 7.09, 3.117], [1.584, 0.269, 5.586], [3.324, 1.45, 6.962], [8.671, 2.48, 2.407], [0.365, 1.82, 0.396], [2.342, 5.364, 3.028], [3.72, 3.134, 5.13], [2.517, 0.002, 0.862], [0.152, 9.213, 0.642], [7.053, 6.052, 1.381], [2.765, 5.299, 0.037], [1.328, 3.251, 2.082], [7.97, 0.473, 0.742], [7.409, 0.544, 3.334], [9.996, 5.343, 1.81], [1.881, 7.9, 10.027], [5.582, 3.079, 7.184], [8.932, 8.3, 2.507], [6.915, 9.421, 5.182]], "Si": [[0.139, 8.945, 2.231], [5.546, 6.458, 5.824], [7.482, 1.416, 1.918], [3.016, 7.768, 6.982]]}}, "run_times": ["melt and quench on the learned potential PET-MAD-S 1.6 (with VASP's single points, to correct its pressure), 6 runs (97 to 100 atoms): 3,723 to 9,417 s each on 4 vCPUs (AMD EPYC).", "r²SCAN+rVV10 relaxation in VASP, 6 runs (97 to 100 atoms): 169 to 481 s each on 16 vCPUs (AMD EPYC, Intel Xeon).", "r²SCAN response to a field in VASP, 4 runs (97 to 100 atoms): 438 to 775 s each on 16 vCPUs (AMD EPYC, Intel Xeon).", "r²SCAN+rVV10 force constants in VASP, 4 runs (97 to 100 atoms): 505 to 705 s each on 16 vCPUs (AMD EPYC).", "r²SCAN+rVV10 elastic constants in VASP, 6 runs (97 to 100 atoms): 574 to 903 s each on 16 vCPUs (AMD EPYC, Intel Xeon).", "HSE06 levels in VASP, 4 runs (97 to 100 atoms): 73 to 138 s each on 16 vCPUs (AMD EPYC, Intel Xeon).", "r²SCAN optical spectrum in VASP, 4 runs (97 to 100 atoms): 297 to 436 s each on 16 vCPUs (AMD EPYC, Intel Xeon)."]}